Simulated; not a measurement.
{"formula": "In7AlP8", "space_group": "F-43m", "property": "surface energy and band edges", "of": {"face": "(3 1 1)", "terminations": ["2 P (out of 3 P), with P at 0.13 Å beneath it as cut", "P (out of 3 P), with In3Al at 1.26 Å beneath it as cut"]}, "method": {"name": "r²SCAN+rVV10 on a slab", "program": "dft"}, "notes": ["The cut shares one plane's atoms unevenly between the two sides, and a face that ends in a whole plane can have very different values.", "The cut breaks 9.8 In–P (2.52 to 2.56 Å) and 0.9 Al–P (2.41 Å) bonds per nm², for the two new faces together.", "The slab's two sides differ, so its energy and stress are their means, and any pair of numbers is in the order of the terminations.", "The slab is bare and stoichiometric. A learned potential (PET-OMat) chose its cut.", "The remaining notes are on the crystal's structure and ground state.", "The gap in r²SCAN+rVV10 is typically 20 to 30% too narrow, by our tests."], "caution": "Some of these results are doubtful; see the notes after them.", "structure": {"cell": {"a": 11.663}, "sites": [["In", "4a", 0, 0, 0], ["In", "24g", 0.0006, 0.25, 0.25], ["Al", "4b", 0.5, 0.5, 0.5], ["P", "16e", 0.3806, 0.3806, 0.3806], ["P", "16e", 0.875, 0.875, 0.875]], "relaxed_in": "r²SCAN+rVV10", "starting_structure": "an ordered model of a disordered alloy, made by putting other elements into a structure from the Materials Project or the Crystallography Open Database and relaxing it with the learned potential PET-OMat", "slab": {"atoms": 80, "thickness_A": 17.6, "surface_cell": {"a": 8.25, "b": 14.28, "gamma": 106.8}}}, "values": {"mean_surface_energy_J_per_m2": null, "ionisation_energy_eV": null, "electron_affinity_eV": null}, "ground_state": {"method": "r²SCAN+rVV10", "program": "dft", "energy_above_hull_meV_per_atom": 9, "magnetic_order": "none"}, "notes_on_the_results": {"notes": ["As cut, the slab has an electric field inside, from a polar cut or from charge that passes between its sides, and it wasn't relaxed. Another termination of this face needn't have one. Such a field tilts a slab's levels, and makes its energy depend on its thickness. So its figures are unreliable, and none is given as a value."], "on_the_method": {"known_error": "None applies, since it gives no value."}}, "run_times": {"this_property": ["The learned potential PET-OMat, first guess at the structure, which DFT may not use (16 atoms): 8 s on 4 vCPUs (Intel Xeon).", "The learned potential PET-OMat, screening and relaxations of candidate slabs, 4 runs (at most 128 atoms): from 1.9 min (1 face) to 6.1 min (7 faces) on 16 vCPUs, summing to 13 min.", "r²SCAN+rVV10 single point, 21 runs: from 13 s (48 atoms, 9 k-points, cell with vacuum) to 12 min (160 atoms, 16 k-points, cell with vacuum) on 16 vCPUs (AMD EPYC), summing to 49 min.", "r²SCAN+rVV10 single point, 6 runs: from 13 s (16 atoms, 36 k-points) to 31 s (32 atoms, 24 k-points) on 4 vCPUs (AMD EPYC), summing to 2.2 min.", "r²SCAN+rVV10 relaxation in a fixed cell, 4 runs (4 k-points, cell with vacuum): from 14 s (32 atoms, 5 steps) to 47 s (80 atoms, 4 steps) on 16 vCPUs (AMD EPYC), summing to 1.8 min.", "r²SCAN+rVV10 single point with band energies, 2 runs (cell with vacuum): 27 s (48 atoms, 9 k-points, bands at 11 k-points) and 1.8 min (80 atoms, 6 k-points, bands at 14 k-points) on 16 vCPUs (AMD EPYC).", "r²SCAN+rVV10 single point with band energies, 2 runs (16 atoms, bands at 1 k-point): 7 s (16 k-points) and 8 s (4×4×4 k-mesh) on 4 vCPUs (AMD EPYC).", "HSE06 single point (16 atoms, 4×4×4 k-mesh): 32 s on 16 vCPUs (AMD EPYC).", "HSE06 single point, 2 runs (4 k-points, cell with vacuum): 6.0 min (32 atoms) and 19 min (48 atoms) on 16 vCPUs (AMD EPYC).", "Together these used 24 vCPU-hours.", "These runs were for 7 cuts of its faces together."]}}